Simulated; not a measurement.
{"subject": "InSb with Ca on 3.12% of the In sites (4.5×10²⁰ cm⁻³)", "series": ["Dopants on 3.12% of the In sites of InSb (4.5×10²⁰ cm⁻³)", "Ca on In in InSb"], "host": {"name": "InSb", "space_group": "F-43m", "conventional_vectors_ang": {"a": [6.521, 0.0, 0.0], "b": [0.0, 6.521, 0.0], "c": [0.0, 0.0, 6.521]}, "about": "Its lattice was relaxed beforehand in our DFT code, with r²SCAN+rVV10.", "conduction_edge_at": "Γ", "valence_edge_at": "Γ"}, "cell": {"about": "One neutral dopant in a periodic cell with the undoped lattice, so the dopants form an ordered array, all of them substitutional, with no pairs, clusters or compensating defects. It doesn't show whether so much can be dissolved, or how much of it would be active in a real sample. In particular, one neutral dopant can't form a negative DX centre by taking another's electron.", "formula": "In31Sb32Ca", "nearest_dopants_apart_ang": 13.0, "vectors_ang": [[13.041, 0.0, 0.0], [0.0, 13.041, 0.0], [0.0, 0.0, 13.041]]}, "structure": {"method": "r²SCAN in VASP 6.6.1 (our patched build), on a k-mesh of 3×3×3, through Γ, with our own optimiser. PBEsol first relaxed 6 starts with no symmetry in a cell of 64 atoms: the dopant on its site, with its neighbours moved out or in, with a bond broken in either of two ways, and shaken. r²SCAN then relaxed the lowest few there, each with the symmetry that it nearly had, and the best once more with no symmetry and a bond stretched. A form with less symmetry is taken only if it's lower by about 0.03 eV. In r²SCAN, a dopant whose valence differs from the replaced atom's began with a moment, and unless one is given lost it, or was lower without it. A hybrid's own relaxation, which wasn't run, might trap a carrier that this leaves free.", "site": "In site, beside 4 Sb", "point_group": "-43m", "keeps_the_site's_symmetry": true, "dopant's_move_ang": 0.0, "bonds_ang": ["Sb 2.984", "Sb 2.984", "Sb 2.984", "Sb 2.984"], "the_replaced_atom's_bonds_ang": ["Sb 2.824", "Sb 2.824", "Sb 2.824", "Sb 2.824"], "atoms_near_the_dopant_ang": ["Ca 0.000 0.000 0.000", "Sb -1.723 1.723 -1.723", "Sb -1.723 -1.723 1.723", "Sb 1.723 1.723 1.723", "Sb 1.723 -1.723 -1.723"]}, "lattice_strain": {"method": "r²SCAN in VASP 6.6.1 (our patched build): the doped cell's stress, less the undoped cell's and corrected for the plane waves' cutoff and the forces left on its atoms, over the host's stiffness. This is the strain that would free the cell, to first order, averaged over the dopant's orientations. It includes the free carriers' own effect. The bands below are at the undoped lattice, and the gap's further change is the undoped host's under this strain, in r²SCAN.", "known_error": "Against measured lattices, for 17 dopants in Si, Ge, diamond, GaAs, GaSb and two oxides, the median error in the strain over the dopants' density was 0.25 Å³, or 9%, with every sign right, which passed our check. In those oxides, Nb's in SrTiO₃ was 1% too large, and Sn's in In₂O₃ 37% too small. It has no layered host.", "mean_linear_strain_percent": 0.246, "linear_strain_over_the_dopants'_density_ang3": 5.45, "gap's_further_change_eV": -0.045}, "bands": {"method": "Each method is a self-consistent run in VASP 6.6.1 (our patched build) on the structure above, with a Gaussian smearing of 0.08 eV and no spin–orbit coupling. Our own script unfolds its orbitals by projecting them on the host's Bloch states. A doped cell's band edge is where most of the weight of the host's edge state has gone, so the dopant's own states may lie in the gap beyond it. Where the dopant splits degenerate states, an edge or valley is the mean of those that fold onto one k-point of the cell. Changes are from the same cell with no dopant, and an edge's own shift is against the mean potential at the cores of the host's atoms beyond the dopant's neighbours. A share on an atom is that of the weight within all the atoms' spheres. Carriers count as free where over half of their orbital (or 35%, if that gives a whole number of them) lies on the host's few states nearest the edge, or nearly all on its nearest dozen, and the edge itself holds some. Two filled orbitals that share one such state evenly count as one. The plane waves reach 330 eV, with the PAW files Ca_sv, In_d_GW and Sb_GW. The undoped host's Fermi surface for that many carriers comes from fine k-meshes of its primitive cell, in the same method, at 0 K, and gives the rigid bands' values. The unfolded band's shift and slope at 4 pairs of k-points then give the values with the dopant, and those with the same carriers in a uniform background in its place. Those points lie away from the array's Bragg planes, on HSE06's surface for the nearest of 0.5, 1, 2 or 3 carriers in the cell. An ordered array also slows an orbital just by mixing in the host's states that it folds nearby, as a random alloy wouldn't. So the slope is divided by that which the same mixture of up to 14 of the nearest would have in the rigid bands. The Fermi level and the edges keep the array's repulsion between those states, except among nearly level ones, whose mean is taken. The optical mass is ne²/ε₀ωp², with ωp unscreened, so a measured plasma edge lies lower by about √ε∞. It has no enhancement by phonons. None of these functionals has the carriers' dynamical screening, which narrows a real doped crystal's gap, and only the hybrid has part of their exchange. The absorption edge is the lowest vertical transition that the carriers don't block, whether or not it's allowed, with no excitons or band tails. The band that holds no carriers is taken to shift as its edge does. The array folds host states near the valence edge onto each other, and the dopant's self-consistent potential mixes them. The scattering potential is the root-mean-square matrix element between those that first become nearly level, about 0.25 eV from the edge and 0.48 Å⁻¹ apart, times the cell's volume. Where a second band is nearly level at the same wavevector, the mean includes the element with it too, which may be zero by symmetry. In the Born approximation the rate of scattering between them goes as its square. It isn't a mobility, and says nothing of scattering between other states. It's left out where the dopant mixes them strongly with further levels.", "known_error": "The masses missed our check against measured plasma energies: for 10 pairs of host and dopant, HSE06's median error was 32%, and the meta-GGAs' 19 to 34%. In HSE06, Mo in In₂O₃ got no mass, and counts as a miss. P in Ge was within 1%, Sn in In₂O₃ about 10% too light, C in GaAs 45% too heavy, and Nb in SrTiO₃ 65% too light. Two labs' masses for Al in ZnO themselves differ by a factor of 1.8. The rise of the absorption edge, or of the Fermi level over the valence edge, missed our check: for 10 donors in oxides and GaN, HSE06's was always above the measured one, by a median of 0.24 eV, or 82%, and the meta-GGAs' by 0.23 to 0.29 eV. It had the right order in 39 of the 41 pairs of one lab's samples that differ by over 0.05 eV. The gap's narrowing by carriers missed our check: for Si in β-Ga₂O₃ and Zn in GaAs, HSE06 gave only about 12% of that inferred from measurements, and the meta-GGAs about 5%. In our tests on F in ZnO and Al in Si, a cutoff of 620 eV with finer grids moved the meta-GGAs' change of gap, Fermi level and mass by at most 1%. For Al in 54 atoms of Si, a finer k-mesh moved HSE06's by 3%, 1% and under 1%. The array's shape matters. For 147 dopants in two shapes of cell, scaled to one concentration, r²SCAN's change of gap differed by a median of 0.012 eV (28% of it), and for one in ten by over 0.04 eV, or more than its own size. Between two shapes of cell, for 120 donors and acceptors in r²SCAN, the dopant's effect on the Fermi level differed by a median of 0.006 eV (2% of its depth), and for one in ten by over 0.04 eV (9%). Its effect on the mass differed by under 4% of the mass for nine in ten. ", "HSE06, a screened hybrid": {"k_mesh": "2×2×2, shifted off Γ", "spin": "It was run without spin.", "outcome": "Each dopant gives 1 free hole to the host's valence band, or 4.5×10²⁰ cm⁻³.", "undoped_gap_eV": 0.317, "gap_change_eV": 0.07, "conduction_edge": {"shift_eV": 0.102, "weight_kept_percent": 90, "on_the_dopant_percent": 0.1}, "valence_edge": {"shift_eV": 0.032, "weight_kept_percent": 97, "on_the_dopant_percent": 1.1}, "free_holes": {"with_the_dopant": {"fermi_level_below_the_valence_edge_eV": 0.183, "fermi_level_below_the_conduction_edge_eV": 0.569, "absorption_edge's_rise_eV": 0.434, "optical_mass_in_electron_masses": 0.405, "unscreened_plasma_energy_eV": 1.24}, "undoped_in_a_uniform_background": {"gap_change_eV": -0.012, "fermi_level_below_the_valence_edge_eV": 0.205, "absorption_edge's_rise_eV": 0.375, "optical_mass_in_electron_masses": 0.362, "unscreened_plasma_energy_eV": 1.31}, "undoped_with_rigid_bands": {"fermi_level_below_the_valence_edge_eV": 0.203, "absorption_edge's_rise_eV": 0.385, "optical_mass_in_electron_masses": 0.362, "unscreened_plasma_energy_eV": 1.31, "states_at_the_fermi_level_per_eV_cm3": 3.5e+21}}, "band_at_the_fermi_surface": {"slope_over_the_undoped_band's": 0.89, "at_each_pair_of_k_points": [0.91, 0.9, 0.89, 0.89], "with_only_the_seven_nearest_put_down_to_the_array": 0.88, "with_the_array's_own_slowing": 0.87, "weight_kept_percent": 92, "on_the_dopant_percent": 1.3, "mostly_in_its_shell": "d", "on_the_replaced_atom_when_undoped_percent": 0.6}, "scattering_potential_for_holes_eV_ang3": 50.0}, "r²SCAN, a meta-GGA": {"k_mesh": "6×6×6, shifted off Γ", "spin": "It was run without spin.", "outcome": "Each dopant gives 1 free hole to the host's valence band, or 4.5×10²⁰ cm⁻³.", "gap_change_eV": 0.082, "conduction_edge": {"shift_eV": 0.1, "weight_kept_percent": 90, "on_the_dopant_percent": 0.1}, "valence_edge": {"shift_eV": 0.018, "weight_kept_percent": 97, "on_the_dopant_percent": 1.4}, "free_holes": {"with_the_dopant": {"fermi_level_below_the_valence_edge_eV": 0.173, "fermi_level_below_the_conduction_edge_eV": 0.362, "absorption_edge's_rise_eV": 0.441, "optical_mass_in_electron_masses": 0.422, "unscreened_plasma_energy_eV": 1.21}, "undoped_in_a_uniform_background": {"gap_change_eV": 0.004, "fermi_level_below_the_valence_edge_eV": 0.199, "absorption_edge's_rise_eV": 0.388, "optical_mass_in_electron_masses": 0.369, "unscreened_plasma_energy_eV": 1.3}, "undoped_with_rigid_bands": {"fermi_level_below_the_valence_edge_eV": 0.2, "absorption_edge's_rise_eV": 0.385, "optical_mass_in_electron_masses": 0.367, "unscreened_plasma_energy_eV": 1.3, "states_at_the_fermi_level_per_eV_cm3": 3.6e+21}, "rigid_bands'_change_with_spin_orbit_coupling": {"fermi_level's_depth_eV": 0.161, "optical_mass_percent": 26}}, "band_at_the_fermi_surface": {"slope_over_the_undoped_band's": 0.87, "at_each_pair_of_k_points": [0.89, 0.87, 0.86, 0.86], "with_only_the_seven_nearest_put_down_to_the_array": 0.86, "with_the_array's_own_slowing": 0.84, "weight_kept_percent": 90, "on_the_dopant_percent": 1.7, "mostly_in_its_shell": "d", "on_the_replaced_atom_when_undoped_percent": 0.7}, "scattering_potential_for_holes_eV_ang3": 53.0}, "TASK, a meta-GGA made for band gaps": {"k_mesh": "6×6×6, shifted off Γ", "spin": "It was run without spin.", "outcome": "Each dopant gives 1 free hole to the host's valence band, or 4.5×10²⁰ cm⁻³.", "gap_change_eV": 0.095, "conduction_edge": {"shift_eV": 0.115, "weight_kept_percent": 89, "on_the_dopant_percent": 0.1}, "valence_edge": {"shift_eV": 0.02, "weight_kept_percent": 97, "on_the_dopant_percent": 1.2}, "free_holes": {"with_the_dopant": {"fermi_level_below_the_valence_edge_eV": 0.185, "fermi_level_below_the_conduction_edge_eV": 0.683, "absorption_edge's_rise_eV": 0.463, "optical_mass_in_electron_masses": 0.408, "unscreened_plasma_energy_eV": 1.23}, "undoped_in_a_uniform_background": {"gap_change_eV": 0.003, "fermi_level_below_the_valence_edge_eV": 0.21, "absorption_edge's_rise_eV": 0.396, "optical_mass_in_electron_masses": 0.357, "unscreened_plasma_energy_eV": 1.32}, "undoped_with_rigid_bands": {"fermi_level_below_the_valence_edge_eV": 0.21, "absorption_edge's_rise_eV": 0.393, "optical_mass_in_electron_masses": 0.355, "unscreened_plasma_energy_eV": 1.32, "states_at_the_fermi_level_per_eV_cm3": 3.4e+21}}, "band_at_the_fermi_surface": {"slope_over_the_undoped_band's": 0.87, "at_each_pair_of_k_points": [0.89, 0.87, 0.87, 0.87], "with_only_the_seven_nearest_put_down_to_the_array": 0.86, "with_the_array's_own_slowing": 0.84, "weight_kept_percent": 91, "on_the_dopant_percent": 1.5, "mostly_in_its_shell": "d", "on_the_replaced_atom_when_undoped_percent": 0.6}, "scattering_potential_for_holes_eV_ang3": 53.0}, "LAK, a meta-GGA made for gaps and bonding": {"k_mesh": "6×6×6, shifted off Γ", "spin": "It was run without spin.", "outcome": "Each dopant gives 1 free hole to the host's valence band, or 4.5×10²⁰ cm⁻³.", "gap_change_eV": 0.07, "conduction_edge": {"shift_eV": 0.091, "weight_kept_percent": 90, "on_the_dopant_percent": 0.1}, "valence_edge": {"shift_eV": 0.021, "weight_kept_percent": 97, "on_the_dopant_percent": 1.4}, "free_holes": {"with_the_dopant": {"fermi_level_below_the_valence_edge_eV": 0.172, "absorption_edge's_rise_eV": 0.418, "optical_mass_in_electron_masses": 0.427, "unscreened_plasma_energy_eV": 1.21}, "undoped_in_a_uniform_background": {"gap_change_eV": -0.002, "fermi_level_below_the_valence_edge_eV": 0.198, "absorption_edge's_rise_eV": 0.371, "optical_mass_in_electron_masses": 0.373, "unscreened_plasma_energy_eV": 1.29}, "undoped_with_rigid_bands": {"fermi_level_below_the_valence_edge_eV": 0.198, "absorption_edge's_rise_eV": 0.373, "optical_mass_in_electron_masses": 0.372, "unscreened_plasma_energy_eV": 1.29, "states_at_the_fermi_level_per_eV_cm3": 3.6e+21}}, "band_at_the_fermi_surface": {"slope_over_the_undoped_band's": 0.87, "at_each_pair_of_k_points": [0.89, 0.87, 0.87, 0.87], "with_only_the_seven_nearest_put_down_to_the_array": 0.86, "with_the_array's_own_slowing": 0.84, "weight_kept_percent": 90, "on_the_dopant_percent": 1.7, "mostly_in_its_shell": "d", "on_the_replaced_atom_when_undoped_percent": 0.7}, "scattering_potential_for_holes_eV_ang3": 54.0}}, "run_times": ["PBEsol relaxation of a doped cell in VASP, 6 runs (64 atoms): 257 to 591 s each on 8 vCPUs (AMD EPYC, Intel Xeon).", "r²SCAN relaxation of a doped cell in VASP, 3 runs (64 atoms): 748 to 3,617 s each on 32 vCPUs (AMD EPYC).", "r²SCAN bands of the doped cell in VASP (64 atoms): 1,591 s on 32 vCPUs (AMD EPYC).", "r²SCAN stress of the doped cell in VASP (64 atoms): 1,593 s on 32 vCPUs (AMD EPYC).", "r²SCAN stress of the undoped cell in VASP (64 atoms): 1,483 s on 32 vCPUs (AMD EPYC).", "r²SCAN bands of the undoped cell in VASP (64 atoms): 2,203 s on 32 vCPUs (AMD EPYC).", "r²SCAN bands of the undoped cell with carriers in a uniform background in VASP (64 atoms): 1,613 s on 32 vCPUs (AMD EPYC).", "TASK bands of the doped cell in VASP (64 atoms): 968 s on 32 vCPUs (AMD EPYC).", "TASK bands of the undoped cell in VASP (64 atoms): 927 s on 32 vCPUs (AMD EPYC).", "TASK bands of the undoped cell with carriers in a uniform background in VASP (64 atoms): 1,600 s on 32 vCPUs (AMD EPYC).", "LAK bands of the doped cell in VASP (64 atoms): 1,534 s on 32 vCPUs (AMD EPYC).", "LAK bands of the undoped cell in VASP (64 atoms): 1,422 s on 32 vCPUs (AMD EPYC).", "LAK bands of the undoped cell with carriers in a uniform background in VASP (64 atoms): 1,605 s on 32 vCPUs (Intel Xeon).", "HSE06 bands of the doped cell in VASP (64 atoms): 8,603 s on 32 vCPUs (AMD EPYC).", "HSE06 bands of the undoped cell in VASP (64 atoms): 7,993 s on 32 vCPUs (AMD EPYC).", "HSE06 bands of the undoped cell with carriers in a uniform background in VASP (64 atoms): 7,821 s on 32 vCPUs (AMD EPYC)."]}